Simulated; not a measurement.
{"formula": "CuAmOS", "space_group": "P4/nmm", "property": "Bader charges", "method": {"name": "r²SCAN, with Bader's analysis of the density", "program": "our DFT code", "known_error": "In our tests on over 100 crystals, our DFT code's and VASP's mean charges of an element differed by 0.01 e in the median, and by about 0.3 e at most, in perchlorates, where our DFT code's match a calculation with all the electrons."}, "notes": ["A Bader charge is not an oxidation state: in a salt it's usually smaller, and in an alloy it also counts how the atoms share the space.", "Our own script averages the atoms' charges, and gives any maximum of the density on a bond between two like atoms of a non-metal or metalloid to those atoms.", "Electrons between the atoms, as in an electride, count as an atom's unless the density has a maximum there.", "The values leave out spin–orbit coupling.", "The remaining notes are on the crystal's structure and ground state.", "Nearly all the compounds of Am from which the hull is built are copies of like elements' compounds, so a missing competing phase is likelier than usual.", "A partly filled 5f shell has several states in r²SCAN, and a calculation can end in one that is up to 0.1 eV per atom above the lowest, with another gap and another ranking of the magnetic orders. In our tests against measurement, r²SCAN bound trivalent americium too weakly, by about 0.8 eV for each Am atom, and tetravalent by 0.4. So it can make americium divalent where it really isn't.", "The ground state's moments on americium are the spins alone, without the orbital moments that spin–orbit coupling brings. In trivalent americium, the usual kind, the orbital moment cancels the spin, so americium may really have no moment.", "r²SCAN puts the filled 5f levels of americium too high and the empty ones too low, which can close a gap, and then makes its magnetic order unreliable.", "r²SCAN can give a metal moments that are too large, or that the real one lacks, and can choose the wrong order."], "caution": "The crystal's structure or ground state is in some doubt; see the notes after the results.", "structure": {"origin_choice": 2, "cell": {"a": 3.868, "c": 8.476}, "sites": [["Cu", "2a", 0.75, 0.25, 0], ["Am", "2c", 0.25, 0.25, 0.3519], ["O", "2b", 0.75, 0.25, 0.5], ["S", "2c", 0.25, 0.25, 0.8349]], "relaxed_in": "r²SCAN", "starting_structure": "a guess, made by putting other elements into another crystal's structure, with its cell estimated from like compounds, by learned potentials and a fit to DFT's volumes"}, "values": {"mean_charges_e": {"Cu": 0.44, "Am": 1.95, "O": -1.28, "S": -1.11}, "mean_basin_volumes_Å3": {"Cu": 12.2, "Am": 18.1, "O": 11.6, "S": 21.5}}, "ground_state": {"method": "r²SCAN", "program": "our DFT code", "energy_above_hull_meV_per_atom": 2, "magnetic_order": "ferromagnetic"}, "notes_on_the_results": {"notes": ["The remaining notes are on the crystal's structure and ground state.", "Spin–orbit coupling takes the ground state's density of states at the Fermi level from 0.41 to 0.63 per eV per atom. So large a change may come from a sharp peak, and is then unreliable."]}, "run_times": {"this_property": ["Our DFT code, r²SCAN single point with Bader charges (8 atoms, 648 k-points, spin-polarised): 1.8 min on 4 vCPUs (Intel Xeon)."]}}